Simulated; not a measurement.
{"formula": "SrNiIrO6", "space_group": "P312", "property": "Mössbauer parameters", "of": {"nucleus": "193Ir"}, "method": {"name": "r²SCAN", "program": "dft", "known_error": "These runs use the DFT code's usual PAW data, as the ground state did."}, "notes": ["Those differ slightly, which adds to the error of any difference between the runs, and can by itself fail a check.", "The hyperfine field rests on the calculated magnetic order, leaves out its orbital and dipolar parts, which can be as large, and isn't given as a value. It has hardly been tested at this nucleus, and may be several times off.", "Spin–orbit coupling is left out, which can move the gradients at and beside Ir. In our tests it moved some heavy elements' by next to nothing, and Bi's in Bi₂Se₃ by over half.", "The gradients are those of the magnetic state, whose order, uneven filling of the orbitals or slight distortion can give a site a gradient or an asymmetry that the structure's symmetry forbids.", "The gradient at Ir depends on how its open d shell is filled, which spin–orbit coupling, left out here, can change. In our tests on four salts of Fe with nearly degenerate d orbitals, the splittings were mostly 1.6 to 3 times too large.", "The remaining notes are on the crystal's structure and ground state.", "The magnetic orders were compared without spin–orbit coupling, which is strong on Ir, and can change which is lowest.", "r²SCAN+U can choose the wrong magnetic order, or give one to a crystal that really has none."], "caution": "The crystal's structure or ground state is in some doubt; see the notes after the results.", "values": {"sites": {"Ir": {"isomer_shift_mm_per_s": 0.94, "quadrupole_splitting_mm_per_s": 1.61, "Vzz_1e21_V_per_m2": 10.4, "asymmetry": 0.06, "Vzz_axis": "along c", "contact_hyperfine_field_T": null}}}, "structure": {"cell": {"a": 5.007, "c": 5.425}, "sites": [["Sr", "1a", 0, 0, 0], ["Ni", "1d", "1/3", "2/3", 0.5], ["Ir", "1f", "2/3", "1/3", 0.5], ["O", "6l", 0.3677, -0.0084, 0.6923]], "relaxed_in": "r²SCAN+U (U = 2.4 eV on Ni)", "starting_structure": "a calculated one from the Alexandria database"}, "ground_state": {"method": "r²SCAN+U", "program": "dft", "energy_above_hull_meV_per_atom": 54, "magnetic_order": "antiferromagnetic"}, "notes_on_the_results": {"notes": ["The parameters are for atoms at rest. Velocities are for the γ ray of 73 keV. They are calculated without the U, on the structure and in the magnetic order that r²SCAN+U gave. The splitting has the sign of eQVzz, for the ground level's tabulated quadrupole moment Q of +751 mb (Stone, IAEA, INDC(NDS)-0833, 2021).", "At Ir the calculation gives a contact hyperfine field of size 82.5 T.", "By Löwdin's projections in the DFT code, Ir's d orbitals hold 6.56 electrons, and dxy + dx²−y² − (dxz + dyz)/2 − dz² is −0.02, with z along the axis of Vzz. These counts move charge from anions to cations, so they compare only between sites with like neighbours, and to about 0.03 electron. A positive imbalance makes Vzz more positive, but uneven p orbitals, which aren't counted, often outweigh it.", "The isomer shift is against Ir metal, from the density at the nucleus by a straight line that is fitted to the measured shifts of 7 sites. So few sites make the known error itself unsure, and five of them are complex ions, which we calculated in salts of our own choice.", "The remaining notes are on the crystal's structure and ground state.", "In its magnetic order, a distortion shifts atoms by up to 0.01 Å, which is averaged out in the structure that is given.", "The crystal has moments on Ir, which has no U, and in our tests on such compounds the gap in r²SCAN+U was typically a third of HSE06's."]}, "run_times": {"this_property": ["r²SCAN single point with electric field gradients (36 atoms, 100 k-points, spin-polarised): 2.0 min on 16 vCPUs (Intel Xeon).", "r²SCAN single point, 2 runs (36 atoms, spin-polarised): 17 s (18 k-points) and 54 s (100 k-points) on 16 vCPUs (AMD EPYC).", "r²SCAN single point (36 atoms, 100 k-points, spin-polarised): 2.4 min on 16 vCPUs (AMD EPYC).", "Together these used 89 vCPU-minutes."]}}